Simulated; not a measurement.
{"formula": "Pb2TmSbO6", "space_group": "C2/c", "property": "Mössbauer parameters", "of": {"nucleus": "121Sb"}, "method": {"name": "r²SCAN", "program": "our DFT code", "known_error": "In our tests its isomer shifts missed 16 measured ones by 0.5 mm/s on average, and its quadrupole couplings missed 83 measured ones of various elements, three of them Sb's, by 10% in the median."}, "notes": ["The parameters are for atoms at rest. Velocities are for the γ ray of 37.13 keV. The coupling is eQVzz, for the ground level's tabulated quadrupole moment Q of −543 mb (Stone, IAEA, INDC(NDS)-0833, 2021).", "The isomer shift is against InSb, from the density at the nucleus by a straight line that is fitted to the measured shifts of 16 sites. In our tests that line put InSb itself at +0.47 mm/s, and not at zero. How well it ranks similar crystals hasn't been tested. Any hyperfine field from the 4f moments of Tm is left out.", "Spin–orbit coupling is left out, which can move the gradients at and beside Pb and Sb. In our tests it moved some heavy elements' by next to nothing, and Bi's in Bi₂Se₃ by over half.", "The remaining notes are on the crystal's structure and ground state.", "Tm is calculated as trivalent, with its 4f electrons held in the core, so their moment and levels are left out. Its PAW file is pslibrary's, regenerated with an added f projector that was set by agreement with VASP.", "Tm's empty 4f level may really lie below the conduction band, and narrow the gap.", "The gap in r²SCAN is usually too narrow, unless a real 4f level lies inside it.", "With spin–orbit coupling a gap in r²SCAN is usually too narrow, so it needn't be nearer the real one than the gap without.", "The ground state's values with spin–orbit coupling are our DFT code's without it, plus the changes that VASP finds in r²SCAN, since our DFT code can't add it with our PAW files that hold 4f electrons in the core."], "caution": "The crystal's structure or ground state is in some doubt; see the notes after the results.", "values": {"sites": {"Sb": {"isomer_shift_mm_per_s": 8.36, "quadrupole_coupling_mm_per_s": -1.39, "Vzz_1e21_V_per_m2": 3.17, "asymmetry": 0.31, "Vzz_axis": "at 81° to its shortest bond (to O)"}}}, "structure": {"cell": {"a": 10.132, "b": 5.83, "c": 10.116, "beta": 108.8}, "sites": [["Pb", "8f", 0.1313, 0.2153, 0.628], ["Tm", "4e", 0, 0.2529, 0.25], ["Sb", "4c", 0.25, 0.25, 0], ["O", "8f", 0.1014, 0.2089, 0.0884], ["O", "8f", 0.1462, 0.0315, 0.8521], ["O", "8f", 0.1535, 0.488, 0.381]], "relaxed_in": "r²SCAN", "starting_structure": "a calculated one from the Materials Project"}, "ground_state": {"method": "r²SCAN", "program": "our DFT code", "energy_above_hull_meV_per_atom": 18, "magnetic_order_without_4f_moments": "none"}, "notes_on_the_results": {"notes": ["By Löwdin's projections, Sb's valence shell holds 0.99 s and 1.80 p electrons, of which the p orbital along the axis of Vzz holds 0.60 electrons, and the two across it 0.60 each on average. These counts move charge from anions to cations, so they compare only between sites with like neighbours, and to about 0.03 electron. In our tests an imbalance of under 0.2 electron followed the gradient poorly. In a few test crystals an s electron was worth about −19 mm/s of shift, and a p electron +1.", "The remaining notes are on the crystal's structure and ground state.", "The ground state's band edges weren't searched for again with spin–orbit coupling, so its gap with that may be too wide."]}, "run_times": {"this_property": ["Our DFT code, r²SCAN single point with electric field gradients (20 atoms, 160 k-points): 12 s on 16 vCPUs (AMD EPYC).", "Our DFT code, r²SCAN single point (20 atoms, 160 k-points): 15 s on 16 vCPUs (AMD EPYC).", "Together these used 7.2 vCPU-minutes."]}}